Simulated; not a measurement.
{"formula": "In5Np2Cl12", "space_group": "C2/m", "property": "orbital make-up of the electronic states", "method": {"name": "r²SCAN+U (U = 1 eV on Np), with Löwdin's projections of the states", "program": "dft", "known_error": "We haven't tested it with a U on an f shell, and without a U another choice of orbitals often changes a share by 10 to 60% of itself, and typically moves a centre by 0.1 eV, or by 0.3 for an early metal's d and 0.7 for a metal's p."}, "notes": ["The DFT code projects the states on free atoms' orbitals, made orthogonal by Löwdin's method, and our own script averages over energy, so counts and shares are approximate.", "A shell's centre is the mean energy of the middle 80% of its filled states, over all its element's atoms, and its marks are the means around their 10% and 90% points. Its count includes its share of the bonds, so a formally empty shell has one too.", "Energies are from the valence-band top, and states are counted down to −12 eV, or −17 for In 5s, In 5p, Np 6d and Cl 3p. A shell may have gaps between its marks, so its centre is a mean and needn't be a level. Weight in a distant band can pull a mark far out, and the centre too.", "The U lowers the filled states of the shell that it acts on and raises the empty ones, so these figures depend on its size.", "In reality the 5f states of Np are much changed by spin–orbit coupling and by correlation, which are left out, so their figures are only a rough guide.", "The shares of the highest filled and the lowest empty state are means over any states that are degenerate with them. Those within 0.3 eV can differ, since a flatter band nearby can outweigh that state.", "The rest of the states lies in shells that aren't named, such as most elements' outer s, or in no orbital, as between the atoms. Most metals' empty p shells aren't projected on, so their neighbours' counts and shares take in part of that weight.", "The d shell of Np is wide enough to take in part of the neighbours' states, so its weight in the filled states can be too high.", "These states are calculated without spin–orbit coupling, which would split In 5p.", "The remaining notes are on the crystal's structure and ground state.", "The ground state's moments on neptunium are the spins alone, without the orbital moments that spin–orbit coupling brings. The real moments on neptunium, and their order, may be quite different, or they may vanish.", "r²SCAN+U can choose the wrong magnetic order, or give one to a crystal that really has none."], "caution": "The crystal's structure or ground state is in some doubt; see the notes after the results.", "structure": {"cell": {"a": 16.235, "b": 9.799, "c": 7.272, "beta": 106.61}, "sites": [["In", "2a", 0, 0, 0], ["In", "4i", 0.2427, 0, 0.502], ["In", "4i", 0.3412, 0, -0.0086], ["Np", "4h", 0, 0.2542, 0.5], ["Cl", "4i", 0.0783, 0, 0.7012], ["Cl", "4i", 0.4856, 0, 0.7163], ["Cl", "8j", 0.0978, 0.1893, 0.2411], ["Cl", "8j", 0.1698, 0.3081, 0.7193]], "relaxed_in": "r²SCAN+U (U = 1 eV on Np)", "starting_structure": "a calculated one from the Alexandria database"}, "values": {"filled_shells": {"In 5s": {"electrons_per_atom": 1.7, "centre_eV": -3.47, "lower_mark_eV": -6.3, "upper_mark_eV": -0.9}, "In 5p": {"electrons_per_atom": 0.9, "centre_eV": null, "lower_mark_eV": null, "upper_mark_eV": -2.7}, "Np 6d": {"electrons_per_atom": 1.6, "centre_eV": null, "lower_mark_eV": null, "upper_mark_eV": -3.4}, "Np 5f": {"electrons_per_atom": 4.2, "centre_eV": -1.31, "lower_mark_eV": -2.7, "upper_mark_eV": -1.1}, "Cl 3p": {"electrons_per_atom": 5.4, "centre_eV": -4.07, "lower_mark_eV": -5.5, "upper_mark_eV": -2.9}}, "shares_within_0.3_eV_of_the_valence_band_top_percent": {"In 5s": 52, "Cl 3p": 38, "Np 6d": 2, "In 5p": 2, "Np 5f": 1, "the rest": 4}, "shares_within_0.3_eV_of_the_conduction_band_bottom_percent": {"In 5s": 53, "Cl 3p": 33, "Np 6d": 4, "Np 5f": 3, "In 5p": 3, "the rest": 5}, "shares_of_the_highest_filled_state_percent": {"In 5s": 53, "Cl 3p": 39, "Np 6d": 3, "In 5p": 1, "Np 5f": 1, "the rest": 4}, "shares_of_the_lowest_empty_state_percent": {"In 5s": 52, "Cl 3p": 29, "In 5p": 6, "Np 6d": 6, "Np 5f": 1, "the rest": 6}, "other_spins_edge_below_the_valence_band_top_eV": 0.8, "other_spins_edge_above_the_conduction_band_bottom_eV": 1.67, "top_and_bottom_have_opposite_spins": true}, "ground_state": {"method": "r²SCAN+U", "program": "dft", "energy_above_hull_meV_per_atom": 54, "magnetic_order": "ferromagnetic", "kind_of_order_is_decided_in_this_method": false}, "notes_on_the_results": {"notes": ["Part of In 5p lies far down, among the s bands, which pull its lower mark down to −16.2 eV, and can pull its centre too, which comes out at −6.21 eV, so neither is given as a value.", "Part of Np 6d lies far down, among the s bands, which pull its lower mark down to −16.3 eV, and can pull its centre too, which comes out at −6.70 eV, so neither is given as a value.", "The remaining notes are on the crystal's structure and ground state.", "The crystal's relaxation moved far from the starting structure.", "The magnetic order is undecided, since the lowest states are too close to rank with confidence.", "The gap depends on the order: in r²SCAN+U and on the same k-points, another state, with opposed spins and no net moment, has a gap that is 0.13 eV wider.", "The electrons with a U may settle in several states, and this is the lowest that a search found in this cell."]}, "run_times": {"this_property": ["r²SCAN+U single point with density of states (19 atoms, 80 k-points, 392-point k-mesh for the density of states, spin-polarised): 4.0 min on 16 vCPUs (Intel Xeon)."]}}